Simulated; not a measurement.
{"formula": "Rb2AlH2F3", "space_group": "Cmmm", "property": "effective masses", "method": {"name": "r²SCAN without spin–orbit coupling or phonons, as the bare bands' conductivity masses, averaged over each edge's carriers at 300 K", "program": "The DFT code and BoltzTraP2 26.3.1", "known_error": "We have no test on bands as narrow as its holes', whose masses depend strongly on the functional, and whose real carriers often hop as small polarons, while in our tests the electrons' masses of 12 semiconductors were 8% off HSE06's."}, "notes": ["A carrier's mass is the harmonic mean over directions.", "The distance to the next band is the least at one k-point, among the states within 0.1 eV of the edge.", "The remaining notes are on the crystal's structure and ground state.", "The gap in r²SCAN is typically 20 to 30% too narrow, by our tests."], "values": {"electron_mass_mₑ": 1.4, "electron_masses_by_direction_mₑ": {"along a": 1.0, "along c": 1.5, "along b": 2.5}, "electron_density_of_states_mass_mₑ": 1.5, "effective_density_of_conduction_states_at_300_K_per_cm3": 4.7e+19, "conduction_bottom_at": "Γ", "distance_to_the_next_conduction_band_eV": 2.08, "hole_mass_mₑ": 3.2, "hole_masses_by_direction_mₑ": {"along c": 1.8, "along b": 5.1, "along a": 6.2}, "hole_density_of_states_mass_mₑ": 3.3, "effective_density_of_valence_states_at_300_K_per_cm3": 1.5e+20, "valence_top_at": "Γ", "distance_to_the_next_valence_band_eV": 0.93}, "structure": {"cell": {"a": 8.458, "b": 8.938, "c": 3.818}, "sites": [["Rb", "4e", 0.25, 0.25, 0], ["Al", "2c", 0.5, 0, 0.5], ["H", "4h", 0.2994, 0, 0.5], ["F", "2b", 0.5, 0, 0], ["F", "4j", 0, 0.2963, 0.5]], "relaxed_in": "r²SCAN", "starting_structure": "a calculated one, made by putting other elements into a structure from the Materials Project or the Crystallography Open Database and relaxing it with the learned potential PET-OMat"}, "ground_state": {"method": "r²SCAN", "program": "dft", "energy_above_hull_meV_per_atom": 27, "magnetic_order": "none"}, "run_times": {"this_property": ["r²SCAN single point with band energies, 3 runs (8 atoms, 64 k-points): from 9 s (bands at 99 k-points) to 12 s (bands at 72 k-points) on 4 vCPUs (Intel Xeon), summing to 31 s.", "r²SCAN single point with band energies, 2 runs (8 atoms, 64 k-points, bands at 320 k-points): 8 s each on 16 vCPUs.", "BoltzTraP2, band interpolation and Boltzmann transport (8 atoms, 3 bands, 325 irreducible k-points): 5 s on 4 vCPUs (Intel Xeon).", "Together these used 6.7 vCPU-minutes."]}}